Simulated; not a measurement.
{"formula": "Mg2ZnSnF8", "space_group": "Cmmm", "property": "electronic permittivity and Born charges", "method": {"name": "HSE06 perturbation theory, with the ions held, on the structure from r²SCAN", "program": "dft", "known_error": "In our tests of HSE06 on 19 crystals without moments, the electronic permittivity was typically 2% from the measured one, and at worst 35% too low."}, "notes": ["The indices and the reflectance, at normal incidence, hold well below the gap and above the vibrations, and the polarisability is by Clausius and Mossotti's relation. A single permittivity is a mean over directions, and the single index and the reflectance follow from the mean electronic permittivity. The principal indices are listed lowest first, and the birefringence is their spread.", "Tensors have x along a and y in the plane of a and b, and a Born tensor is that of the atom at its site's listed position, with a row for each direction of the field. An element's sites are numbered in the structure's order.", "The structure's stability wasn't tested in HSE06.", "The values leave out spin–orbit coupling.", "The remaining notes are on the crystal's structure and ground state.", "The gap of a halide in r²SCAN is typically 25 to 35% too narrow, by our tests."], "values": {"electronic_permittivity": 2.43, "refractive_index": 1.56, "principal_refractive_indices": [1.529, 1.556, 1.59], "birefringence": 0.061, "reflectance_below_the_gap": 0.048, "electronic_polarisability_Å3_per_formula_unit": 11.9, "electronic_permittivity_tensor": [[2.34, 0, 0], [0, 2.42, 0], [0, 0, 2.53]], "born_charges_e": [{"site": "Mg", "mean": 2.24, "tensor": [[2.39, 0, 0], [0, 2.18, 0], [0, 0, 2.14]]}, {"site": "Zn", "mean": 2.27, "tensor": [[1.85, 0, 0], [0, 2.13, 0], [0, 0, 2.82]]}, {"site": "Sn", "mean": 3.03, "tensor": [[2.43, 0, 0], [0, 3.22, 0], [0, 0, 3.45]]}, {"site": "F1", "mean": -1.16, "tensor": [[-0.82, 0, 0], [0, -1.45, 0], [0, 0, -1.2]]}, {"site": "F2", "mean": -1.26, "tensor": [[-0.75, 0, 0], [0, -2.24, 0], [0, 0, -0.8]]}, {"site": "F3", "mean": -1.23, "tensor": [[-1.48, 0, -0.38], [0, -0.58, 0], [-0.39, 0, -1.64]]}]}, "structure": {"cell": {"a": 6.832, "b": 6.98, "c": 6.494}, "sites": [["Mg", "4k", 0, 0, 0.2362], ["Zn", "2b", 0.5, 0, 0], ["Sn", "2c", 0.5, 0, 0.5], ["F", "4i", 0, 0.1946, 0], ["F", "4j", 0, 0.1689, 0.5], ["F", "8o", 0.2877, 0, 0.216]], "relaxed_in": "r²SCAN", "starting_structure": "a calculated one from the Alexandria database"}, "ground_state": {"method": "r²SCAN", "program": "dft", "energy_above_hull_meV_per_atom": 103, "magnetic_order": "none"}, "run_times": {"this_property": ["HSE06 single point (12 atoms, 3×3×3 k-mesh): 13 s on 16 vCPUs (Intel Xeon).", "HSE06 DFPT permittivity and Born charges with their ground state (12 atoms, 3×3×3 k-mesh, further k-points of its own for the field's response): 61 s on 16 vCPUs (Intel Xeon).", "Together these used 20 vCPU-minutes."]}}